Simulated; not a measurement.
{"formula": "Cu2Se3", "space_group": "Fdd2", "property": "surface energy and work function", "of": {"face": "(0 1 0)", "termination": "Se, with Cu at 0.42 Å beneath it as cut"}, "method": {"name": "r²SCAN on a slab", "program": "dft"}, "notes": ["The cut breaks 8.5 Cu–Se (2.40 Å) bonds per nm², for the two new faces together.", "The slab is bare and stoichiometric. A learned potential (PET-OMat) chose its cut and starting positions, from which r²SCAN relaxed it."], "caution": "Some of these results are doubtful; see the notes after them.", "structure": {"cell": {"a": 11.18, "b": 17.885, "c": 4.232}, "sites": [["Cu", "16b", 0.11, 0.1975, 0], ["Se", "8a", 0, 0, 0.0953], ["Se", "16b", 0.0542, 0.3258, 0.1731]], "relaxed_in": "r²SCAN", "starting_structure": "a calculated one from the Alexandria database", "slab": {"atoms": 20, "thickness_A": 17.9, "surface_cell": {"a": 4.23, "b": 5.98, "gamma": 110.7}}}, "values": {"surface_energy_J_per_m2": null, "work_function_eV": null}, "ground_state": {"method": "r²SCAN", "program": "dft", "energy_above_hull_meV_per_atom": 99, "magnetic_order": "none"}, "notes_on_the_results": {"notes": ["More than 3.5 Å below the face, neighbouring atoms move 1.1 Å against each other as the slab relaxes, so it may no longer be a piece of this crystal. So its figures are unreliable, and none is given as a value."], "on_the_method": {"known_error": "None applies, since it gives no value."}}, "run_times": {"this_property": ["The learned potential PET-OMat, first guess at the structure, which DFT may not use (10 atoms): 8 s on 4 vCPUs (Intel Xeon).", "The learned potential PET-OMat, screening and relaxations of candidate slabs, 4 runs (at most 112 atoms): from 95 s (1 face) to 13 min (12 faces) on 16 vCPUs (AMD EPYC), summing to 22 min.", "r²SCAN relaxation in a fixed cell, 3 runs (cell with vacuum): from 2.1 min (20 atoms, 63 k-points, 9 steps) to 4.1 min (50 atoms, 18 k-points, 7 steps) on 16 vCPUs (Intel Xeon), summing to 8.8 min.", "r²SCAN single point, 6 runs: from 38 s (20 atoms, 130 k-points, cell with vacuum) to 2.8 min (50 atoms, 39 k-points, cell with vacuum) on 16 vCPUs, summing to 9.9 min.", "Together these used 11 vCPU-hours.", "These runs were for 3 cuts of its faces together."]}}